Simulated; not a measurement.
{"formula": "MgAg4Zn4", "space_group": "I4/mmm", "property": "relaxed structure and formation energy", "method": {"name": "r²SCAN", "program": "dft", "known_error": "On alloys and other crystals with few anions or none in our tests, it missed measured formation enthalpies by 0.05 eV per atom and volumes by 1.5% on average. Its competing phases and elements may have used any of our builds. Put on one zero, their energies agreed within 0.13 meV per atom in nine of ten, but about one magnetic run in fifty ended in another state."}, "notes": ["A learned potential took the relaxation's first steps, and DFT finished it. No distortion of lower symmetry was looked for, except any that an order of spins or orbitals brings, so the crystal may be unstable against one.", "The hull is built from a list of measured and predicted phases of these elements, in the same method. Most of those were relaxed by a learned potential and then loosely by DFT, which in a few left the potential's cell as it was.", "In our tests the cohesive energies of 22 transition metals missed by 0.4 eV per atom on average, and a compound carries its elements' errors in proportion.", "The states at the Fermi level are averaged over about 0.1 eV.", "The formation energy is relative to hcp Mg, fcc Ag and hcp Zn.", "Our list of phases has no other structure of this formula, so none was compared."], "values": {"formation_energy_eV_per_atom": -0.058, "energy_above_hull_meV_per_atom": 32, "cohesive_energy_eV_per_atom": 2.18, "band_gap_eV": 0.0, "states_at_fermi_level_per_eV_per_atom": 0.25, "unenhanced_sommerfeld_coefficient_mJ_per_K2_per_mol_of_atoms": 0.58, "density_g_per_cm3": 8.3, "volume_Å3_per_atom": 15.94, "magnetic_order": "none", "dimensions_of_bonding": 3, "is_polar": false, "nearest_neighbours_Å": {"Zn–Zn": 2.69, "Ag–Ag": 2.79, "Mg–Ag": 2.82}, "neighbours": {"Mg": "8 Ag at 2.82 Å and 4 Zn at 2.94 Å [cuboctahedron]", "Ag": "4 Ag (2 at 2.79 and 2 at 2.88 Å), 2 Mg at 2.82 Å and 6 Zn at 2.85 Å [cuboctahedron]", "Zn": "5 Zn (1 at 2.69 and 4 at 2.73 Å), 6 Ag at 2.85 Å and 1 Mg at 2.94 Å [cuboctahedron]"}, "shortest_distances_of_other_pairs_Å": {"Mg–Mg": 3.91}, "lowest_mixture_of_other_formulas": [{"formula": "Ag6Zn7", "space_group": "R-3m", "share_of_atoms": 0.65, "formation_energy_eV_per_atom": -0.052, "structure_is_from": "Alexandria"}, {"formula": "MgAgZn", "space_group": "Imma", "share_of_atoms": 0.283, "formation_energy_eV_per_atom": -0.17, "structure_is_by_analogy": true}, {"formula": "MgAg3", "space_group": "Cmcm", "share_of_atoms": 0.067, "formation_energy_eV_per_atom": -0.13, "structure_is_by_analogy": true}], "energy_above_that_mixture_meV_per_atom": 32}, "structure": {"cell": {"a": 8.567, "c": 3.91}, "sites": [["Mg", "2a", 0, 0, 0], ["Ag", "8h", 0.3321, 0.3321, 0], ["Zn", "8i", 0.3428, 0, 0]], "relaxed_in": "r²SCAN", "before_relaxation": {"source": "a calculated one from the Alexandria database", "space_group": "I4/mmm", "cell": {"a": 8.566, "c": 4.07}, "sites": [["Mg", "2a", 0, 0, 0], ["Ag", "8h", 0.3317, 0.3317, 0], ["Zn", "8i", 0.343, 0, 0]]}}, "notes_on_the_results": {"notes": ["The relaxed crystal is itself among the listed phases, one from Alexandria.", "No lower state came from starting with parallel spins."]}, "run_times": {"relaxation_and_ground_state": ["The learned potential PET-MAD, first guess at the structure, which DFT may not use (9 atoms): 11 s on 4 vCPUs (AMD EPYC).", "r²SCAN single point, 5 runs (9 atoms): from 9 s (81 k-points, spin-polarised) to 14 s (648 k-points) on 4 vCPUs (AMD EPYC), summing to 57 s.", "r²SCAN relaxation (9 atoms, 320 k-points, 5 steps): 9 s on 16 vCPUs (AMD EPYC).", "r²SCAN single point with band energies (9 atoms, 320 k-points, bands at 150 k-points): 10 s on 16 vCPUs (AMD EPYC).", "Together these used 9.6 vCPU-minutes."]}}